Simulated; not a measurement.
{"formula": "Cs3TcH8", "space_group": "I-42m", "property": "spin–orbit splittings at the band edges", "method": {"name": "r²SCAN with spin–orbit coupling", "program": "dft", "known_error": "In our tests on 11 semiconductors with no atom heavier than tellurium, r²SCAN's split-off energies were typically 5% under the measured ones (in Carrier and Wei, arXiv:cond-mat/0403409), while its gaps are usually too narrow, and its spin splittings have had only one test against measurement (Sakano et al., arXiv:1205.3005)."}, "notes": ["The bands, and so the gap, were made self-consistent with spin–orbit coupling, with no atom moved.", "The remaining notes are on the crystal's structure and ground state.", "The gap in r²SCAN is typically 20 to 30% too narrow, by our tests."], "values": {"r²SCAN_gap_without_the_coupling_eV": 2.2, "r²SCAN_gap_with_the_coupling_eV": 2.21, "valence_top_at": "Γ", "conduction_bottom_at": "Γ", "valence_spin_splitting_meV": 0, "valence_spin_splitting_coefficient_α_eV_Å": "under 0.05", "conduction_spin_splitting_meV": 0, "conduction_spin_splitting_coefficient_α_eV_Å": "under 0.05"}, "structure": {"cell": {"a": 6.885, "c": 8.622}, "sites": [["Cs", "2a", 0, 0, 0], ["Cs", "4d", 0, 0.5, 0.25], ["Tc", "2b", 0, 0, 0.5], ["H", "8i", 0.0987, 0.0987, 0.3396], ["H", "8i", 0.1728, 0.1728, 0.549]], "relaxed_in": "r²SCAN", "starting_structure": "a guess, made by putting other elements into another crystal's structure, and relaxing or resizing it with learned potentials"}, "ground_state": {"method": "r²SCAN", "program": "dft", "energy_above_hull_meV_per_atom": 0, "magnetic_order": "none"}, "notes_on_the_results": {"notes": ["Without the coupling, neither edge is a threefold level that lies clear of the other bands, so no split-off energy is given.", "Spins at the valence edge: the band's two branches lie within 1 meV of each other. Near Γ they have no splitting that is linear in k, or one with a coefficient under 0.05 eV Å. The fit gives about 0.006, which is too small to be resolved here.", "Spins at the conduction edge: the band's two branches lie within 1 meV of each other. Near Γ they have no splitting that is linear in k, or one with a coefficient under 0.05 eV Å."]}, "run_times": {"this_property": ["r²SCAN+SOC single point with band energies (12 atoms, 75 k-points, with a search for the band edges over many further k-points): 23 s on 16 vCPUs (Intel Xeon)."]}}